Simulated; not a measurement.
{"formula": "TlBi2PuO8", "space_group": "C2/m", "property": "band gap", "method": {"name": "HSE06, without phonons or spin–orbit coupling", "program": "dft", "known_error": "We have no test on such magnets, and in our tests on four magnetic dioxides of actinides HSE06 missed the measured gap by 0.3 eV on average."}, "notes": ["Whether the gap is direct is judged in the zone of the magnetic cell, which is twice as large as the crystal's primitive cell and folds its bands.", "Spin–orbit coupling, which is left out, splits a partly filled f shell, and may change this gap markedly.", "The remaining notes are on the crystal's structure and ground state.", "A partly filled 5f shell has several states in r²SCAN, and a calculation can end in one that is up to 0.1 eV per atom above the lowest, with another gap and another ranking of the magnetic orders.", "r²SCAN puts the filled 5f levels of plutonium too high and the empty ones too low, so the real gap may be much wider than r²SCAN's, as it was by 1.5 to 2 eV in our tests of three dioxides.", "r²SCAN can choose the wrong magnetic order, or give one to a crystal that really has none."], "caution": "The crystal's structure or ground state is in some doubt; see the notes after the results.", "structure": {"cell": {"a": 7.48, "b": 6.984, "c": 7.319, "beta": 92.07}, "sites": [["Tl", "2a", 0, 0, 0], ["Bi", "4i", 0.4784, 0, 0.7492], ["Pu", "2c", 0, 0, 0.5], ["O", "4g", 0, 0.2896, 0], ["O", "4h", 0, 0.2918, 0.5], ["O", "4i", 0.1669, 0, 0.3183], ["O", "4i", 0.194, 0, 0.7265]], "relaxed_in": "r²SCAN", "starting_structure": "a calculated one from the Alexandria database"}, "values": {"band_gap_eV": 1.27, "gap_type": "indirect", "least_direct_gap_eV": 1.34, "band_gap_with_spin_orbit_eV": null}, "ground_state": {"method": "r²SCAN", "program": "dft", "energy_above_hull_meV_per_atom": 79, "band_gap_eV": 0.48, "band_gap_with_spin_orbit_eV": 0.39, "magnetic_order": "antiferromagnetic"}, "notes_on_the_results": {"notes": ["HSE06 with spin–orbit coupling isn't set up here for magnets. The change that the coupling makes in r²SCAN would leave a gap of 1.18 eV, but what it does to this partly filled shell there needn't hold in HSE06.", "The remaining notes are on the crystal's structure and ground state.", "The ground state's moments on plutonium are the spins alone, without the orbital moments that spin–orbit coupling brings. The real moments on plutonium, and their order, may be quite different, or they may vanish."]}, "run_times": {"this_property": ["HSE06 single point with band energies (24 atoms, 16 k-points, bands at 5 k-points, spin-polarised): 4.4 min on 16 vCPUs (AMD EPYC).", "PBEsol+U single point, 2 runs (24 atoms, 9 k-points, spin-polarised): 6 s to 1.7 min each on 4 vCPUs.", "PBEsol+U search for the lowest filling of the orbitals (24 atoms, 9 k-points, spin-polarised, light settings): 67 s on 4 vCPUs (Intel Xeon).", "HSE06 single point (24 atoms, 16 k-points, spin-polarised): 5.1 min on 16 vCPUs (Intel Xeon).", "Together these used 2.7 vCPU-hours."]}}